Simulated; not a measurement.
{"formula": "Sc2O2S", "space_group": "P6_3/mmc", "property": "shifts of the vibrations at Γ with pressure", "method": {"name": "harmonic modes at Γ, from force constants by perturbation theory in r²SCAN, in cells with 2% less and more volume, with the shape and atoms relaxed", "program": "The DFT code, with our own scripts for the modes and their slopes", "known_error": "In our tests on 14 insulators without moments, half of 62 measured slopes, all under 10 cm⁻¹ per GPa, were met within 0.4, and nine in ten within 1.1."}, "notes": ["A Grüneisen parameter is −d ln ν/d ln V, and a slope is that times the frequency over the bulk modulus, both at zero pressure and 0 K.", "In our tests, two codes' Grüneisen parameters differed by up to 0.15 for lines above 170 cm⁻¹, and mostly by up to 0.4 for those from 90 to 150, and none under 90 was compared. For a line near 90 cm⁻¹ that pressure softens fast, they were −5.9 and −4.4.", "Polar modes are taken at their transverse frequencies.", "The remaining notes are on the crystal's structure and ground state.", "The gap in r²SCAN is typically 20 to 30% too narrow, by our tests."], "values": {"highest_mode_slope_cm-1_per_GPa": 2.7, "highest_mode_gruneisen_parameter": 0.66, "least_gruneisen_parameter_of_modes_from_50_cm-1": 0.66, "modes": [{"frequency_cm-1": 99, "symmetry": "E2u", "allowed_in": "neither Raman nor infrared", "gruneisen_parameter": 2.7, "slope_cm-1_per_GPa": 1.8, "kinetic_energy_and_motion": "Sc 77%, O 23%"}, {"frequency_cm-1": 150, "symmetry": "E2g", "allowed_in": "Raman", "gruneisen_parameter": 0.7, "slope_cm-1_per_GPa": 0.7, "kinetic_energy_and_motion": "Sc 51%, S 43%"}, {"frequency_cm-1": 192, "symmetry": "E1g", "allowed_in": "Raman", "gruneisen_parameter": 1.32, "slope_cm-1_per_GPa": 1.7, "kinetic_energy_and_motion": "Sc 93%"}, {"frequency_cm-1": 197, "symmetry": "B2u", "allowed_in": "neither Raman nor infrared", "gruneisen_parameter": 1.49, "slope_cm-1_per_GPa": 1.9, "kinetic_energy_and_motion": "Sc 70%, O 30%"}, {"frequency_cm-1": 224, "symmetry": "B1g", "allowed_in": "neither Raman nor infrared", "gruneisen_parameter": 1.26, "slope_cm-1_per_GPa": 1.9, "kinetic_energy_and_motion": "S 48%, Sc 47%"}, {"frequency_cm-1": 239, "symmetry": "E1u", "allowed_in": "infrared", "gruneisen_parameter": 2.15, "slope_cm-1_per_GPa": 3.4, "kinetic_energy_and_motion": "S 78%, Sc 19%"}, {"frequency_cm-1": 248, "symmetry": "E2g", "allowed_in": "Raman", "gruneisen_parameter": 2.13, "slope_cm-1_per_GPa": 3.5, "kinetic_energy_and_motion": "S 57%, Sc 42%"}, {"frequency_cm-1": 274, "symmetry": "A2u", "allowed_in": "infrared", "gruneisen_parameter": 3.05, "slope_cm-1_per_GPa": 5.5, "kinetic_energy_and_motion": "S 58%, Sc 36%"}, {"frequency_cm-1": 347, "symmetry": "A1g", "allowed_in": "Raman", "gruneisen_parameter": 1.31, "slope_cm-1_per_GPa": 3.0, "kinetic_energy_and_motion": "Sc 88%"}, {"frequency_cm-1": 411, "symmetry": "B1g", "allowed_in": "neither Raman nor infrared", "gruneisen_parameter": 1.44, "slope_cm-1_per_GPa": 3.9, "kinetic_energy_and_motion": "S 52%, Sc 43%"}, {"frequency_cm-1": 418, "symmetry": "E1u", "allowed_in": "infrared", "gruneisen_parameter": 1.99, "slope_cm-1_per_GPa": 5.5, "kinetic_energy_and_motion": "O 77%, Sc 22%; stretches Sc–O"}, {"frequency_cm-1": 419, "symmetry": "E2u", "allowed_in": "neither Raman nor infrared", "gruneisen_parameter": 1.99, "slope_cm-1_per_GPa": 5.5, "kinetic_energy_and_motion": "O 77%, Sc 23%; stretches Sc–O"}, {"frequency_cm-1": 461, "symmetry": "A2u", "allowed_in": "infrared", "gruneisen_parameter": 0.78, "slope_cm-1_per_GPa": 2.4, "kinetic_energy_and_motion": "O 73%, S 21%; stretches Sc–O"}, {"frequency_cm-1": 480, "symmetry": "E2g", "allowed_in": "Raman", "gruneisen_parameter": 1.65, "slope_cm-1_per_GPa": 5.2, "kinetic_energy_and_motion": "O 93%; stretches Sc–O"}, {"frequency_cm-1": 480, "symmetry": "E1g", "allowed_in": "Raman", "gruneisen_parameter": 1.66, "slope_cm-1_per_GPa": 5.3, "kinetic_energy_and_motion": "O 93%; stretches Sc–O"}, {"frequency_cm-1": 518, "symmetry": "B1g", "allowed_in": "neither Raman nor infrared", "gruneisen_parameter": 0.75, "slope_cm-1_per_GPa": 2.6, "kinetic_energy_and_motion": "O 90%"}, {"frequency_cm-1": 521, "symmetry": "A1g", "allowed_in": "Raman", "gruneisen_parameter": 0.76, "slope_cm-1_per_GPa": 2.6, "kinetic_energy_and_motion": "O 88%"}, {"frequency_cm-1": 624, "symmetry": "B2u", "allowed_in": "neither Raman nor infrared", "gruneisen_parameter": 0.66, "slope_cm-1_per_GPa": 2.7, "kinetic_energy_and_motion": "O 70%, Sc 30%; stretches Sc–O"}], "bulk_modulus_GPa": 151, "percent_change_of_axes_for_1_percent_of_volume": {"a": 0.34, "c": 0.33}}, "structure": {"cell": {"a": 3.528, "c": 12.543}, "sites": [["Sc", "4f", "1/3", "2/3", 0.1065], ["O", "4f", "1/3", "2/3", 0.5652], ["S", "2b", 0, 0, 0.25]], "relaxed_in": "r²SCAN", "starting_structure": "a measured one from the Crystallography Open Database"}, "ground_state": {"method": "r²SCAN", "program": "dft", "energy_above_hull_meV_per_atom": 0, "magnetic_order": "none"}, "notes_on_the_results": {"notes": ["A separate calculation of its harmonic spectrum, by frozen waves, found no imaginary mode at its own wavevectors."]}, "run_times": {"this_property": ["r²SCAN relaxation in a fixed cell, 5 runs (10 atoms, 363 k-points): from 10 s (1 step) to 16 s (4 steps) on 4 vCPUs (AMD EPYC), summing to 68 s.", "r²SCAN DFPT Γ-point phonons with their ground state, 3 runs (10 atoms, 98 k-points): 8 to 10 s each on 16 vCPUs (AMD EPYC), summing to 27 s.", "Together these used 12 vCPU-minutes."]}}